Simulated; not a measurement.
{"formula": "Ag2CuZnF6", "space_group": "P2_1/c", "property": "altermagnetism and spin splitting", "method": {"name": "r²SCAN+U (U = 3 eV on Cu)", "program": "dft", "known_error": "Its classing of a given order agreed with a second analysis for all 137 antiferromagnets in our tests, so it is as sure as the calculated order and structure."}, "notes": ["The remaining notes are on the crystal's structure and ground state.", "In our tests on five chlorides and bromides, the gap in r²SCAN with a U was up to 1.5 eV too narrow. We have tested no fluoride, whose gap may be several eV too narrow.", "r²SCAN+U can choose the wrong magnetic order, or give one to a crystal that really has none.", "Where Cu is beyond divalent, the gap and the moments can be false: r²SCAN with a U gave both to LaCuO₃, whose films are paramagnetic metals (Wang et al., arXiv:2504.07369, 2025)."], "values": {"is_altermagnet": false, "largest_spin_moment_within_a_sphere_μB": 0.8, "best_other_order_less_best_altermagnet_meV_per_magnetic_atom": -1.8}, "structure": {"cell": {"a": 5.453, "b": 5.47, "c": 9.904, "beta": 122.85}, "sites": [["Ag", "4e", 0.2413, 0.0334, 0.7495], ["Cu", "2a", 0, 0, 0], ["Zn", "2d", 0.5, 0, 0.5], ["F", "4e", 0.158, 0.2094, 0.4653], ["F", "4e", 0.2541, 0.6948, 0.4637], ["F", "4e", 0.3354, 0.0154, 0.2665]], "relaxed_in": "r²SCAN+U (U = 3 eV on Cu)", "starting_structure": "a calculated one from the Alexandria database"}, "ground_state": {"method": "r²SCAN+U", "program": "dft", "energy_above_hull_meV_per_atom": 5, "magnetic_order": "antiferromagnetic"}, "notes_on_the_results": {"notes": ["In the calculated order, spins are opposed in all of the Cu–Cu pairs at 5.45 Å and in all at 5.47 Å. The real crystal's pattern can be another.", "It isn't an altermagnet, since a translation takes one spin's atoms to the other's, which makes the two spins' bands the same at every k-point. Of the orders that were searched, the best altermagnet lies 1.8 meV per Cu higher. That compares the best order of each sort on the structure and k-points of the search's rougher runs, and so leaves out what each gains by relaxing."]}}